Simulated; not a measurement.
{"formula": "Ba5Ga2Al3Sn", "space_group": "P-6m2", "property": "surface energy and work function", "of": {"face": "(0 0 0 1)", "terminations": ["Ba, with BaGa at 1.38 Å beneath it as cut", "BaSn, with Ba at 2.25 Å beneath it as cut"]}, "method": {"name": "r²SCAN on a slab", "program": "dft", "known_error": "In our r²SCAN tests, work functions were 0.2 eV too low on average and up to 0.7 (37 faces of 16 crystals), and five elements' mean surface energies within 21% of measurement; compounds' are untested."}, "notes": ["The surface stress is rough: in our test on one face of a metal, it went from 0.8 to 1.9 N/m with the mesh and the thickness.", "The cut breaks 12.9 Ba–Ba (4.13 to 4.51 Å), 12.9 Ba–Sn (3.65 to 4.13 Å) and 3.2 Ba–Ga (3.61 Å) bonds per nm², for the two new faces together.", "The slab's two sides differ, so its energy and stress are their means, and any pair of numbers is in the order of the terminations.", "The slab is bare and stoichiometric. A learned potential (PET-OMat) chose its cut and starting positions, from which r²SCAN relaxed it, with its middle held. A reconstruction may have been missed, and no other thickness was tried.", "The values leave out spin–orbit coupling."], "values": {"mean_surface_energy_J_per_m2": 0.54, "work_function_eV": [2.2, 2.79], "mean_tensile_surface_stress_averaged_over_directions_N_per_m": 0.5, "outer_atoms_move_out_from_slab_middle_A": [{"Ba": -0.27}, {"Ba": 0.3, "Sn": -0.37}]}, "structure": {"cell": {"a": 5.99, "c": 11.192}, "sites": [["Ba", "1a", 0, 0, 0], ["Ba", "2h", "1/3", "2/3", 0.3261], ["Ba", "2i", "2/3", "1/3", 0.2014], ["Ga", "2g", 0, 0, 0.3227], ["Al", "3k", 0.8257, 0.1743, 0.5], ["Sn", "1c", "1/3", "2/3", 0]], "relaxed_in": "r²SCAN", "starting_structure": "a calculated one from the Open Quantum Materials Database", "slab": {"atoms": 11, "thickness_A": 11.2, "surface_cell": {"a": 5.99, "b": 5.99, "gamma": 120.0}}}, "ground_state": {"method": "r²SCAN", "program": "dft", "energy_above_hull_meV_per_atom": 0, "magnetic_order": "none"}, "notes_on_the_results": {"notes": ["Another cut of this face gives 0.52 J/m², as the mean of its two sides."]}, "run_times": {"this_property": ["The learned potential PET-OMat, first guess at the structure, which DFT may not use (11 atoms): 12 s on 4 vCPUs (AMD EPYC).", "The learned potential PET-OMat, screening and relaxations of candidate slabs, 3 runs (at most 112 atoms): from 72 s (1 face) to 5.3 min (12 faces) on 16 vCPUs (AMD EPYC), summing to 7.8 min.", "r²SCAN relaxation in a fixed cell, 6 runs (cell with vacuum): from 10 s (11 atoms, 49 k-points, 5 steps) to 1.9 min (33 atoms, 21 k-points, 6 steps) on 16 vCPUs (Intel Xeon), summing to 6.8 min.", "r²SCAN single point (11 atoms, 100 k-points, cell with vacuum): 35 s on 4 vCPUs (Intel Xeon).", "r²SCAN single point, 9 runs: from 18 s (11 atoms, 600 k-points) to 2.5 min (33 atoms, 50 k-points, cell with vacuum) on 16 vCPUs (Intel Xeon), summing to 11 min.", "Together these used 7.0 vCPU-hours.", "These runs were for 6 cuts of its faces together."]}}